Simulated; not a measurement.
{"formula": "VAu8Al2", "space_group": "Cm", "property": "Mössbauer parameters", "of": {"nucleus": "197Au"}, "method": {"name": "r²SCAN", "program": "dft", "known_error": "Those of linear gold(I) were 11 to 38% too small, and those of square-planar gold(III) up to 1.9 mm/s off, most of all where the measured one is near zero. These runs use the DFT code's usual PAW data, as the ground state did."}, "notes": ["The hyperfine field rests on the calculated magnetic order, leaves out its orbital and dipolar parts, which can be as large, and isn't given as a value. It has hardly been tested at this nucleus, and may be several times off.", "Spin–orbit coupling is left out, which can move the gradients at and beside Au. In our tests it moved some heavy elements' by next to nothing, and Bi's in Bi₂Se₃ by over half.", "The gradients are those of the magnetic state, whose order, uneven filling of the orbitals or slight distortion can give a site a gradient or an asymmetry that the structure's symmetry forbids.", "Where the asymmetry is near 1, the signs and Vzz's axis say little.", "The remaining notes are on the crystal's structure and ground state.", "r²SCAN can give a metal moments that are too large, or that the real one lacks, and can choose the wrong order."], "structure": {"cell": {"a": 7.514, "b": 12.898, "c": 4.737, "beta": 123.59}, "sites": [["V", "2a", 0, 0, 0], ["Au", "2a", 0.332, 0, 0.7037], ["Au", "2a", 0.5809, 0, 0.4243], ["Au", "4b", 0.2524, 0.3077, 0.7796], ["Au", "4b", 0.2738, 0.1739, 0.2833], ["Au", "4b", 0.4584, 0.3858, 0.4685], ["Al", "4b", 0.0367, 0.3405, 0.0586]], "relaxed_in": "r²SCAN", "starting_structure": "a calculated one from the Alexandria database"}, "values": {"sites": {"Au1": {"isomer_shift_mm_per_s": null, "quadrupole_splitting_mm_per_s": -1.16, "Vzz_1e21_V_per_m2": -10.6, "asymmetry": 0.48, "Vzz_axis": "at 54° to its shortest bond (to Al)", "contact_hyperfine_field_T": null}, "Au2": {"isomer_shift_mm_per_s": null, "quadrupole_splitting_mm_per_s": 0.38, "Vzz_1e21_V_per_m2": 3.34, "asymmetry": 0.67, "Vzz_axis": "along a", "contact_hyperfine_field_T": null}, "Au3": {"isomer_shift_mm_per_s": null, "quadrupole_splitting_mm_per_s": -1.3, "Vzz_1e21_V_per_m2": -12.1, "asymmetry": 0.31, "Vzz_axis": "towards a neighbouring Au", "contact_hyperfine_field_T": null}, "Au4": {"isomer_shift_mm_per_s": null, "quadrupole_splitting_mm_per_s": -1.08, "Vzz_1e21_V_per_m2": -10.1, "asymmetry": 0.19, "Vzz_axis": "towards a neighbouring Au", "contact_hyperfine_field_T": null}, "Au5": {"isomer_shift_mm_per_s": null, "quadrupole_splitting_mm_per_s": 1.47, "Vzz_1e21_V_per_m2": 12.0, "asymmetry": 0.99, "contact_hyperfine_field_T": null}}}, "ground_state": {"method": "r²SCAN", "program": "dft", "energy_above_hull_meV_per_atom": 73, "magnetic_order": "antiferromagnetic"}, "notes_on_the_results": {"notes": ["The parameters are for atoms at rest. Velocities are for the γ ray of 77.3 keV. The splitting has the sign of eQVzz, for the ground level's tabulated quadrupole moment Q of +547 mb (Stone, IAEA, INDC(NDS)-0833, 2021). A site's number counts its element's sites in the structure's order.", "At Au1 the isomer shift comes out as +2.37 mm/s.", "At Au1 the calculation gives a contact hyperfine field of size 29.3 T.", "At Au2 the isomer shift comes out as +1.61 mm/s.", "At Au2 the calculation gives a contact hyperfine field of size 28.5 T.", "At Au3 the isomer shift comes out as +2.27 mm/s.", "At Au3 the calculation gives a contact hyperfine field of size 0.1 T.", "At Au4 the isomer shift comes out as +1.82 mm/s.", "At Au4 the calculation gives a contact hyperfine field of size 17.4 T.", "At Au5 the isomer shift comes out as +1.31 mm/s.", "At Au5 the asymmetry is so near 1 that the quadrupole splitting and Vzz have no sign.", "At Au5 the calculation gives a contact hyperfine field of size 5.0 T.", "By Löwdin's projections in the DFT code, Au1's d orbitals hold 9.67 electrons, and dxy + dx²−y² − (dxz + dyz)/2 − dz² is +0.02, with z along the axis of Vzz; Au3's d orbitals hold 9.68 electrons, and dxy + dx²−y² − (dxz + dyz)/2 − dz² is +0.02, with z along the axis of Vzz; Au5's d orbitals hold 9.71 electrons, and dxy + dx²−y² − (dxz + dyz)/2 − dz² is −0.03, with z along the axis of Vzz. These counts move charge from anions to cations, so they compare only between sites with like neighbours, and to about 0.03 electron. A positive imbalance makes Vzz more positive, but uneven p orbitals, which aren't counted, often outweigh it.", "The isomer shift is against a source in Pt, from the density at the nucleus by a straight line that is fitted to the measured shifts of 12 sites. It misses those by nearly a fifth of their range, so the shift isn't given as a value."]}, "run_times": {"this_property": ["r²SCAN single point with electric field gradients (22 atoms, 567 k-points, spin-polarised): 6.7 min on 16 vCPUs (Intel Xeon).", "r²SCAN single point with electric field gradients on a coarser k-mesh as a check (22 atoms, 240 k-points, spin-polarised): 3.3 min on 16 vCPUs (Intel Xeon).", "r²SCAN single point (22 atoms, 240 k-points, spin-polarised): 13 min on 16 vCPUs (Intel Xeon).", "Together these used 6.2 vCPU-hours."]}}